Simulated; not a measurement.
{"formula": "LaNi2Ir3", "space_group": "P6/mmm", "property": "relaxed structure and formation energy", "method": {"name": "r²SCAN", "program": "our DFT code", "known_error": "On alloys and other crystals with few anions or none in our tests, it missed measured formation enthalpies by 0.05 eV per atom and volumes by 1.5% on average. Its competing phases and elements may have used any of our builds. Put on one zero, their energies agreed within 0.13 meV per atom in nine of ten, but about one magnetic run in fifty ended in another state."}, "notes": ["A learned potential took the relaxation's first steps, and DFT finished it. No distortion of lower symmetry was looked for, except any that an order of spins or orbitals brings, so the crystal may be unstable against one.", "The values with spin–orbit coupling rest on a further run, with no atom moved. All the others leave it out. In our tests on six compounds, our DFT code and VASP differed by 0.01 eV per atom on average in the coupling's effect on the formation energy.", "The hull is built from a list of measured and predicted phases of these elements, in the same method. Most of those were relaxed by a learned potential and then loosely by DFT, which in a few left the potential's cell as it was.", "In our tests the cohesive energies of 22 transition metals missed by 0.4 eV per atom on average, and a compound carries its elements' errors in proportion.", "The states at the Fermi level are averaged over about 0.1 eV.", "The formation energy is relative to double hcp La, ferromagnetic fcc Ni and fcc Ir.", "Our list of phases has no other structure of this formula, so none was compared."], "values": {"formation_energy_eV_per_atom": -0.452, "energy_above_hull_meV_per_atom": 0, "cohesive_energy_eV_per_atom": 6.22, "band_gap_eV": 0.0, "states_at_fermi_level_per_eV_per_atom": 0.78, "unenhanced_sommerfeld_coefficient_mJ_per_K2_per_mol_of_atoms": 1.84, "density_g_per_cm3": 14.23, "volume_Å3_per_atom": 16.2, "magnetic_order": "none", "formation_energy_with_spin_orbit_eV_per_atom": -0.465, "band_gap_with_spin_orbit_eV": 0.0, "states_at_fermi_level_with_spin_orbit_per_eV_per_atom": 0.79, "dimensions_of_bonding": 3, "is_polar": false, "nearest_neighbours_Å": {"Ni–Ir": 2.53, "La–Ni": 3.05}, "neighbours": {"La": "6 Ni at 3.05 Å, 12 Ir at 3.32 Å and 2 La at 4.03 Å", "Ni": "6 Ir at 2.53 Å, 3 La at 3.05 Å and 3 Ni at 3.05 Å", "Ir": "4 Ni at 2.53 Å, 4 Ir at 2.64 Å and 4 La at 3.32 Å [icosahedron]"}, "lowest_mixture_of_other_formulas": [{"formula": "La2Ni5Ir5", "space_group": "Pmmm", "share_of_atoms": 0.769, "formation_energy_eV_per_atom": -0.427, "structure_is_from": "Alexandria"}, {"formula": "La3NiIr8", "space_group": "R3m", "share_of_atoms": 0.154, "formation_energy_eV_per_atom": -0.609, "structure_is_from": "our own calculations"}, {"formula": "Ir", "share_of_atoms": 0.077}], "energy_above_that_mixture_meV_per_atom": -30}, "structure": {"cell": {"a": 5.275, "c": 4.034}, "sites": [["La", "1a", 0, 0, 0], ["Ni", "2c", "1/3", "2/3", 0], ["Ir", "3g", 0.5, 0, 0.5]], "relaxed_in": "r²SCAN", "before_relaxation": {"source": "a calculated one from the Open Quantum Materials Database", "space_group": "P6/mmm", "cell": {"a": 5.294, "c": 4.076}, "sites": [["La", "1a", 0, 0, 0], ["Ni", "2c", "1/3", "2/3", 0], ["Ir", "3g", 0.5, 0, 0.5]]}}, "notes_on_the_results": {"notes": ["The relaxed crystal is itself among the listed phases, one built by analogy with a form of LaNi₂Rh₃.", "No lower state came from starting with parallel or opposed spins."]}, "run_times": {"relaxation_and_ground_state": ["The learned potential PET-OMat, first guess at the structure, which DFT may not use (6 atoms): 9 s on 4 vCPUs (AMD EPYC).", "Our DFT code, r²SCAN single point, 13 runs: from 6 s (6 atoms, 441 k-points, light settings) to 33 s (12 atoms, 216 k-points, spin-polarised, light settings) on 4 vCPUs (AMD EPYC), summing to 2.9 min.", "Our DFT code, r²SCAN single point (12 atoms, 240 k-points, spin-polarised, light settings): 13 s on 16 vCPUs (AMD EPYC).", "Our DFT code, r²SCAN relaxation (6 atoms, 441 k-points, 4 steps): 11 s on 4 vCPUs (AMD EPYC).", "Our DFT code, r²SCAN single point with band energies (6 atoms, 640 k-points, bands at 209 k-points): 13 s on 4 vCPUs (AMD EPYC).", "Our DFT code, r²SCAN single point with density of states (6 atoms, 252 k-points, 2,016-point k-mesh for the density of states): 11 s on 4 vCPUs (AMD EPYC).", "Our DFT code, r²SCAN+SOC single point with density of states (6 atoms, 252 k-points, 2,016-point k-mesh for the density of states): 14 s on 16 vCPUs (AMD EPYC).", "Together these used 22 vCPU-minutes."]}}